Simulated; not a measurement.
{"formula": "Zn2GeO4", "space_group": "R-3", "property": "relaxed structure and ground state", "method": {"name": "B3LYP", "program": "dft", "in_general": "The crystal is relaxed with density functional theory in a plane-wave PAW code, using B3LYP, a hybrid functional that was fitted to molecules, with a fifth of exact exchange, with spin. DFT starts from a learned potential's guess (PET-MAD or PET-OMat) where that lies near the starting structure, and from the starting structure too where the guess goes far. A few collinear magnetic orders are tried wherever a moment survives, and the relaxation keeps the starting symmetry unless such an order lowers it. All this is at 0 K, for perfectly ordered crystals, without zero-point energy, spin–orbit coupling, a Hubbard U or long-range dispersion forces. Here r²SCAN relaxes each crystal first and searches its magnetic orders. B3LYP then relaxes it again on a coarser k-mesh, and its energy is corrected to the usual mesh by the change that r²SCAN shows between the two. In HSE06, where we tested it, that leaves an error of about 2 meV per atom in an insulator, and up to 20 in a metal. Where both functionals give a crystal no moments and a gap of over 0.15 eV, and r²SCAN shows that the coarser mesh displaces its structure, that is corrected in the same way."}, "structure": {"cell": {"a": 14.407, "c": 9.629}, "sites": [["Zn", "18f", 0.0175, 0.21, 0.084], ["Zn", "18f", 0.0214, 0.2131, 0.4169], ["Ge", "18f", 0.0164, 0.2119, 0.7501], ["O", "18f", 0.0019, 0.3262, 0.7489], ["O", "18f", 0.0808, 0.2075, 0.9033], ["O", "18f", 0.0837, 0.2081, 0.5986], ["O", "18f", 0.0992, 0.2136, 0.2494]], "relaxed_in": "B3LYP", "starting_structure": "a measured one from the Crystallography Open Database", "before_relaxation": {"space_group": "R-3", "cell": {"a": 14.27, "c": 9.581}, "sites": [["Zn", "18f", 0.021, 0.215, 0.083], ["Zn", "18f", 0.021, 0.215, 0.417], ["Ge", "18f", 0.021, 0.215, 0.75], ["O", "18f", 0.001, 0.329, 0.75], ["O", "18f", 0.091, 0.221, 0.904], ["O", "18f", 0.091, 0.222, 0.597], ["O", "18f", 0.109, 0.223, 0.25]]}}, "values": {"volume_Å3_per_atom": 13.74, "density_g_per_cm3": 4.62, "formation_energy_eV_per_atom": -1.761, "band_gap_eV": 4.17, "least_direct_gap_eV": 4.17, "magnetic_order": "none"}, "measured": ["Measured at an unlisted temperature: a = 14.270 Å and c = 9.581 Å (Soviet Physics Crystallography 15, 387, 1970; COD 9014631). The relaxed volume is 2.4% larger. In the measured cell, the relaxed fractional coordinates put every atom within 0.18 Å of its measured place."], "notes_on_the_results": {"notes": ["Relaxed Zn₂GeO₄: space group R-3, 42 atoms in the primitive cell, 13.74 Å³ per atom, 4.62 g/cm³", "Neighbours: Zn1 and Zn2 have 4 O at 1.96 to 2.00 Å [ZnO₄ tetrahedron, angles 105 to 117°]. Ge has 4 O (2 at 1.76 and 2 at 1.77 Å) [GeO₄ tetrahedron]. O1, O2, O3 and O4 have 1 Ge at 1.76 to 1.77 Å and 2 Zn at 1.96 to 2.00 Å. The shortest Zn–Zn distance is 3.21 Å and Zn–Ge 3.21 Å.", "DFT ends in this structure both from the starting structure and from a learned potential's guess. Those two relaxations were in r²SCAN, from whose result B3LYP went on.", "Formation energy: −1.761 eV per atom, from hcp Zn (space group P6_3/mmc), Ge (space group Fd-3m) and O₂ molecules.", "Magnetism: no moments.", "r²SCAN had relaxed the crystal to 13.28 Å³ per atom.", "Band gap (B3LYP): 4.17 eV, direct, at Γ. On this structure r²SCAN's gap is 2.60 eV, and direct."]}, "run_times": {"this_calculation": ["The learned potential PET-MAD, first guess at the structure, which DFT may not use (42 atoms): 16 s on 4 vCPUs (AMD EPYC).", "r²SCAN single point, 4 runs (42 atoms): from 10 s to 14 s (both of those: 80 k-points) on 16 vCPUs (AMD EPYC), summing to 47 s.", "r²SCAN single point (42 atoms, 3×3×3 k-mesh): 11 s on 4 vCPUs (AMD EPYC).", "r²SCAN relaxation, 2 runs (42 atoms, 3×3×3 k-mesh): 10 s (5 steps) and 12 s (4 steps) on 16 vCPUs (AMD EPYC).", "B3LYP relaxation (42 atoms, 3×3×3 k-mesh, 6 steps): 3.1 min on 32 vCPUs (Intel Xeon).", "r²SCAN single point with band energies, 2 runs (42 atoms, 3×3×3 k-mesh): 9 s (bands at 3 k-points) and 15 s (bands at 47 k-points) on 16 vCPUs (AMD EPYC).", "B3LYP single point (42 atoms, 3×3×3 k-mesh): 62 s on 16 vCPUs (AMD EPYC).", "Together these used 2.4 vCPU-hours."]}}